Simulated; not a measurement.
{"formula": "Mn2PtI8", "space_group": "C2/m", "property": "altermagnetism and spin splitting", "method": {"name": "r²SCAN+U+rVV10 (U = 1.7 eV on Mn)", "program": "dft", "known_error": "Its classing of a given order agreed with a second analysis for all 137 antiferromagnets in our tests, so it is as sure as the calculated order and structure."}, "notes": ["These values belong to the calculated collinear order, which may well not be the real one, and another order would have others.", "The values leave out spin–orbit coupling.", "The remaining notes are on the crystal's structure and ground state.", "In our tests on five chlorides and bromides, the gap in r²SCAN with a U was up to 1.5 eV too narrow.", "With spin–orbit coupling a gap in r²SCAN+U+rVV10 is usually too narrow, so it needn't be nearer the real one than the gap without.", "r²SCAN+U+rVV10 can choose the wrong magnetic order, or give one to a crystal that really has none."], "caution": "The crystal's structure or ground state is in some doubt; see the notes after the results.", "values": {"is_altermagnet": false, "largest_spin_moment_within_a_sphere_μB": 4.48}, "structure": {"cell": {"a": 14.56, "b": 8.005, "c": 7.1, "beta": 92.24}, "sites": [["Mn", "4i", 0.1554, 0, 0.4563], ["Pt", "2a", 0, 0, 0], ["I", "4i", 0.1656, 0, 0.8419], ["I", "4i", 0.3328, 0, 0.3851], ["I", "8j", 0.0642, 0.2395, 0.2399]], "relaxed_in": "r²SCAN+U+rVV10 (U = 1.7 eV on Mn)", "starting_structure": "a calculated one from the Alexandria database"}, "ground_state": {"method": "r²SCAN+U+rVV10", "program": "dft", "energy_above_hull_meV_per_atom": 66, "magnetic_order": "antiferromagnetic"}, "notes_on_the_results": {"notes": ["In the calculated order, spins are opposed in all of the Mn–Mn pairs at 4.59 Å and in half at 4.88 Å. The real crystal's pattern can be another.", "It isn't an altermagnet, since a translation takes one spin's atoms to the other's, which makes the two spins' bands the same at every k-point. None of the orders that were searched is one.", "The remaining notes are on the crystal's structure and ground state.", "The ground state's band edges weren't searched for again with spin–orbit coupling, so its gap with that may be too wide."]}}